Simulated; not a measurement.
{"reaction": "B(OMe)3 + NH3 → B(NH2)(OMe)2 + MeOH", "what": "Exchange of OMe in trimethoxyborane with NH3, in the gas", "ligands": {"OMe": "methoxo", "NH2": "amido"}, "about": "Each species is calculated as one uncharged molecule in vacuum, in its lowest form found, whatever its form in a real solid, liquid or vapour. Molecules are chosen to fill series, and some have never been made.", "series": ["Exchange of OMe in M(OMe)3 with NH3, in the gas", "Exchange of X in BX3 with NH3, in the gas", "Exchange of OMe in B(OMe)3 with a co-reactant, in the gas"], "method": {"program": "The DFT code, in Gaussian basis sets, with all electrons and scalar relativity (X2C).", "structures": "Shapes, conformers and spins were searched with the learned potential OrbMol-v2. The lowest few of each spin were then relaxed in PBE0-D3(BJ), which also gave the harmonic vibrations. That used x2c-TZVPPall on C and H, and the energies' basis on other atoms.", "energies": "Single points on those structures, each with a search for lower electronic states, in x2c-TZVPPall (quadruple zeta from K on) with added diffuse functions, and with no counterpoise correction. Open shells are unrestricted, and so is a singlet where that lowers it. Each species has the spin that is lowest in ωB97M-V, which is the main method. ωB97M(2) is a double hybrid.", "CCSD(T)": "On restricted Hartree–Fock orbitals, in x2c-TZVPPall, plus MP2's change on going to x2c-QZVPPall with added diffuse functions. Hf to Hg instead have cc-pwCVTZ-PP and cc-pwCVQZ-PP, with core potentials. The valence is correlated, with any shells just under it, and the rest is frozen. It isn't extrapolated to a complete basis.", "thermal_terms": "An ideal gas at 1 bar, of rigid rotors with PBE0-D3(BJ)'s unscaled harmonic vibrations. The entropy of modes under about 100 cm⁻¹ is damped by Grimme's formula. Only one conformer counts, so entropies and free energies of floppy molecules are rough. All the methods share these terms, and the spin–orbit shift.", "charges_and_bond_orders": "Intrinsic charges and spin populations come from the DFT code's own form of intrinsic atomic orbitals, and bond orders are Wiberg–Mayer indices in similar orbitals.", "spin_orbit_coupling": "Only degenerate radicals' first-order lowering is counted, from their PBE0 orbitals, or for a free atom from the DFT code's built-in PBE atom."}, "check_against_measurements": "This reaction counts as unchecked, as the check had too few cases like it. On 30 measured exchange enthalpies (nearly all the mean, per ligand, of replacing all of a centre's halides, methyls or hydrides with HF or water), ωB97M-V is off by a mean of 5 kJ/mol (11%), and passes the marks that were set beforehand.", "check_of_the_search": "Of 139 random reactions that were searched again, with 2.5 times the effort and other random starts, 0 of 263 species and 2 of 32 saddles came out over 4 kJ/mol lower. The largest fall in a barrier was 41 kJ/mol (13%). The reaction enthalpies moved by a mean of 0.1 kJ/mol (0.04%). That leaves out 1 whose repeat hadn't ended.", "products_less_reactants": {"enthalpy_at_298_K_kJ_per_mol": {"ωB97M-V": 35.9, "PBE0-D3(BJ)": 31.6, "r²SCAN-D4": 36.7, "ωB97M(2)": 36.8, "CCSD(T)": 38.7}, "agreement": "The 5 values agree on its sign. They span 7 kJ/mol, or 20% of ωB97M-V's.", "its_parts_kJ_per_mol": {"ωB97M-V electronic energy": 36.3, "spin–orbit shift": 0.0, "PBE0-D3(BJ) zero-point energy": 2.0, "heating to 298 K": -2.3}, "PBE0-D3(BJ)_entropy_at_298_K_J_per_mol_K": 23, "ωB97M-V_Gibbs_energy_at_1_bar_kJ_per_mol": {"298 K": 29, "500 K": 23, "700 K": 16}, "D3(BJ)_dispersion's_part_of_PBE0's_value_kJ_per_mol": 0.9}, "barrier": {"path": "One step, in the reactant's spin, in which one molecule of the co-reactant binds to the centre, and passes a hydrogen to the leaving ligand's donor atom. No other mechanism was searched, and one may be faster. Any complex of the two reactants isn't calculated here. Where a Lewis acid meets a base such as NH3 or H2O, the barrier from their complex can be higher by 100 kJ/mol or more.", "search": "It's the lowest found in 32 tries with the learned potential OrbMol-v2, refined in PBE0-D3(BJ). Only the potential's own saddle, which lies close by, was followed downhill to both sides.", "check_against_measurements": "This kind of step is unchecked, as the check had no such case. A check on 9 measured activation energies (of β-hydride elimination from alkyls of B, Al and Ga, and of the decay of SiH4, Si2H6 and GeH4) missed its marks, as only 5 gave a saddle in PBE0. With ωB97M-V added for such saddles, 9 of the same cases give one, and ωB97M-V is off by a mean of 10 kJ/mol (6.3%), and most on Si2H6, whose saddle lies under its products. Its changes between like molecules are 83% off, and too few are clear for a verdict.", "from_the_separate_reactants_to_the_saddle_without_tunnelling": {"enthalpy_at_298_K_kJ_per_mol": {"ωB97M-V": 102.8, "PBE0-D3(BJ)": 92.9, "r²SCAN-D4": 93.8, "ωB97M(2)": 105.9, "CCSD(T)": 106.5}, "agreement": "The 5 values agree on its sign. They span 14 kJ/mol, or 13% of ωB97M-V's.", "its_parts_kJ_per_mol": {"ωB97M-V electronic energy": 110.4, "spin–orbit shift": 0.0, "PBE0-D3(BJ) zero-point energy": -1.3, "heating to 298 K": -6.3}, "PBE0-D3(BJ)_entropy_at_298_K_J_per_mol_K": -153, "ωB97M-V_Gibbs_energy_at_1_bar_kJ_per_mol": {"298 K": 148, "500 K": 179, "700 K": 208}, "D3(BJ)_dispersion's_part_of_PBE0's_value_kJ_per_mol": -11.1}, "saddle_in_PBE0-D3(BJ)": {"imaginary_wavenumber_cm⁻¹": 1258, "breaking": [{"bond": "N–H", "length_Å": 1.341, "order": 0.38}, {"bond": "B–O", "length_Å": 1.616, "order": 0.59}], "forming": [{"bond": "O–H", "length_Å": 1.177, "order": 0.42}, {"bond": "B–N", "length_Å": 1.572, "order": 0.78}], "moving_hydrogen's_intrinsic_charge_e": 0.38, "centre's_intrinsic_charge_e": 0.62, "atoms_Å": "B 0.000 0.000 0.000; C 2.365 0.315 -0.220; O 1.071 0.723 -0.571; H 3.079 1.002 -0.678; H 2.585 -0.698 -0.582; H 2.517 0.321 0.864; C -1.309 1.789 -1.435; O -1.356 0.694 -0.540; H -2.330 2.051 -1.714; H -0.729 1.553 -2.330; H -0.839 2.638 -0.940; C -0.061 0.953 2.191; O -0.059 -0.198 1.389; H -0.026 0.645 3.237; H 0.804 1.596 1.989; H -0.970 1.545 2.033; N -0.398 -1.328 -0.741; H -1.331 -0.395 -0.984; H 0.202 -1.617 -1.498; H -0.626 -2.111 -0.146"}}, "rates": {"method": "Transition-state theory for this one path, with no tunnelling or recrossing, for a free precursor molecule in 100 Pa of the co-reactant. It's capped where the step or its reverse would outrun the collisions of hard spheres 5 Å across. Where the two bind by over about 90 kJ/mol, most of the precursor can be held as their complex, and reacts more slowly than this. It's the forward rate alone, in the high-pressure limit, so a small molecule at a reactor's pressure can be far slower, and a surface far faster. The rates aren't checked against measurements, and an error of 10 kJ/mol changes one 8-fold at 300 °C. The methods share their entropies, whose error can be tenfold too, and isn't in the spread.", "200 °C": {"log10_of_the_rate_per_s": {"ωB97M-V": -9.3, "PBE0-D3(BJ)": -8.2, "r²SCAN-D4": -8.3, "ωB97M(2)": -9.6, "CCSD(T)": -9.7}, "spread_across_methods_in_powers_of_ten": 1.5, "in_ωB97M-V": {"set_by": "the saddle", "ΔH_kJ_per_mol": 103, "log10_of_the_prefactor_of_exp(−ΔH/RT)_per_s": 2.1}}, "300 °C": {"log10_of_the_rate_per_s": {"ωB97M-V": -7.2, "PBE0-D3(BJ)": -6.3, "r²SCAN-D4": -6.4, "ωB97M(2)": -7.5, "CCSD(T)": -7.5}, "spread_across_methods_in_powers_of_ten": 1.2, "in_ωB97M-V": {"set_by": "the saddle", "ΔH_kJ_per_mol": 104, "log10_of_the_prefactor_of_exp(−ΔH/RT)_per_s": 2.2}}, "400 °C": {"log10_of_the_rate_per_s": {"ωB97M-V": -5.7, "PBE0-D3(BJ)": -4.9, "r²SCAN-D4": -5.0, "ωB97M(2)": -6.0, "CCSD(T)": -6.0}, "spread_across_methods_in_powers_of_ten": 1.1, "in_ωB97M-V": {"set_by": "the saddle", "ΔH_kJ_per_mol": 105, "log10_of_the_prefactor_of_exp(−ΔH/RT)_per_s": 2.4}}}, "species": [{"species": "B(OMe)3", "name": "trimethoxyborane", "formula": "C3H9BO3", "spin": "singlet", "starts_relaxed": {"by the learned potential": 32, "by DFT, until clearly higher": 1}, "in_PBE0-D3(BJ)": {"bonds_to_the_centre": [{"ligand": "OMe", "count": 3, "distances_Å": {"B–O": 1.363}, "bond_order": 1.07, "relaxed_force_constant_N_per_m": 614, "ligand's_intrinsic_charge_e": -0.23}], "angles_degrees": {"O–B–O": [120]}, "centre's_charge_e": {"intrinsic": 0.69, "Bader": 2.38}, "dipole_moment_D": 0.0, "highest_filled_level_eV": -8.16, "orbital_gap_eV": 8.04, "zero_point_energy_kJ_per_mol": 350.1, "entropy_at_298_K_J_per_mol_K": 385, "strongest_harmonic_infrared_bands_[cm⁻¹,km/mol]": [[1087, 145], [1401, 933], [1523, 441], [3042, 162], [3111, 87]], "atoms_Å": "B 0.000 0.000 0.000; C 2.308 0.672 0.019; O 1.034 0.664 -0.589; H 2.973 1.254 -0.617; H 2.704 -0.341 0.121; H 2.270 1.127 1.011; C -1.433 0.675 -1.808; O -1.229 -0.006 -0.588; H -2.476 0.538 -2.091; H -0.791 0.276 -2.596; H -1.227 1.743 -1.704; C -0.875 -1.346 1.789; O 0.195 -0.658 1.177; H -0.497 -1.791 2.709; H -1.696 -0.668 2.029; H -1.259 -2.136 1.140"}}, {"species": "NH3", "name": "ammonia", "formula": "H3N", "smiles": "N", "spin": "singlet"}, {"species": "B(NH2)(OMe)2", "name": "aminodimethoxyborane", "formula": "C2H8BNO2", "spin": "singlet", "starts_relaxed": {"by the learned potential": 32, "by DFT, until clearly higher": 1}, "in_PBE0-D3(BJ)": {"bonds_to_the_centre": [{"ligand": "NH2", "count": 1, "distances_Å": {"B–N": 1.412}, "bond_order": 1.19, "relaxed_force_constant_N_per_m": 604, "ligand's_intrinsic_charge_e": -0.12}, {"ligand": "OMe", "count": 2, "distances_Å": {"B–O": 1.368}, "bond_order": 1.05, "relaxed_force_constant_N_per_m": 602, "ligand's_intrinsic_charge_e": -0.24}], "angles_degrees": {"N–B–O": [118, 123], "O–B–O": [119]}, "centre's_charge_e": {"intrinsic": 0.61, "Bader": 2.34}, "dipole_moment_D": 1.62, "highest_filled_level_eV": -7.37, "orbital_gap_eV": 7.13, "zero_point_energy_kJ_per_mol": 307.5, "entropy_at_298_K_J_per_mol_K": 362, "strongest_harmonic_infrared_bands_[cm⁻¹,km/mol]": [[295, 168], [1391, 394], [1408, 371], [1514, 168], [1627, 245]], "atoms_Å": "B 0.000 0.000 0.000; N -0.292 1.377 -0.112; H 0.383 2.072 0.146; H -1.162 1.746 -0.443; C 1.571 -1.721 0.600; O 1.233 -0.359 0.471; H 0.899 -2.236 1.291; H 1.531 -2.236 -0.363; H 2.588 -1.773 0.988; C -2.166 -0.669 -0.826; O -0.889 -0.990 -0.339; H -2.695 -1.600 -1.028; H -2.109 -0.096 -1.758; H -2.744 -0.096 -0.094"}}, {"species": "MeOH", "name": "methanol", "formula": "CH4O", "smiles": "CO", "spin": "singlet"}], "run_times": ["search over shapes, conformers and spins, with the learned potential OrbMol-v2, 4 runs (4 to 16 atoms): 11 to 51 s each on 4 vCPUs (AMD EPYC).", "PBE0-D3(BJ) relaxations and vibrations, in the DFT code (16 atoms): 41 s on 8 vCPUs (AMD EPYC).", "single points in four functionals, with PBE0's charges and bond orders, in the DFT code, 2 runs (16 to 20 atoms): 39 to 52 s each on 8 vCPUs (AMD EPYC).", "PBE0-D3(BJ) relaxations and vibrations, in the DFT code, 3 runs (4 to 14 atoms): 7 to 44 s each on 4 vCPUs (AMD EPYC).", "single points in four functionals, with PBE0's charges and bond orders, in the DFT code, 3 runs (4 to 14 atoms): 15 to 74 s each on 4 vCPUs (AMD EPYC).", "CCSD(T) in a triple-zeta basis, and MP2 in a quadruple-zeta one, in the DFT code, 3 runs (14 to 20 atoms): 30 to 237 s each on 16 vCPUs (AMD EPYC).", "CCSD(T) in a triple-zeta basis, and MP2 in a quadruple-zeta one, in the DFT code, 2 runs (4 to 6 atoms): 3 to 5 s each on 4 vCPUs (AMD EPYC).", "search for the saddle point, with the learned potential OrbMol-v2 (20 atoms): 171 s on 4 vCPUs (Intel Xeon).", "PBE0-D3(BJ) saddle search and vibrations, in the DFT code (20 atoms): 49 s on 8 vCPUs (AMD EPYC)."]}